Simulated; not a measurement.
{"material": "Ba₀.₅Pb₀.₅Zr₀.₂₅Sn₀.₇₅O₃/LaScO₃ on Ba₀.₅Pb₀.₅Zr₀.₂₅Sn₀.₇₅O₃(001)", "family": "junctions of perovskite oxides", "design": {"substrate": "Ba0.5Pb0.5Zr0.25Sn0.75O3", "face": "001", "first": "Ba0.5Pb0.5Zr0.25Sn0.75O3", "second": "LaScO3"}, "junction": "Ba₀.₅Pb₀.₅Zr₀.₂₅Sn₀.₇₅O₃/LaScO₃ on Ba₀.₅Pb₀.₅Zr₀.₂₅Sn₀.₇₅O₃(001)", "structure": "perovskite", "substrate": "Ba₀.₅Pb₀.₅Zr₀.₂₅Sn₀.₇₅O₃", "face": "(001)", "method": {"program": "dft", "version": "0.2.0 for most permittivities and relaxations of superlattices", "settings": "PAW at 520 eV. Each layer is relaxed in r²SCAN as a strained bulk crystal. Its band edges are those of a dielectric-dependent hybrid, which is PBE0 with its share of exact exchange set once to the inverse of the layer's electronic permittivity in r²SCAN. r²SCAN adds the shifts from a finer k-mesh and from spin–orbit coupling. The potentials at the atoms of an r²SCAN superlattice line up the two layers, whose middles are held while the interfaces relax, and the barriers are the mean of its two interfaces'."}, "check_against_measurements": {"summary": "The barrier for holes was compared with five measured junctions (Schafranek et al., 2011; Treske et al., 2015; Baniecki et al., 2017; Kim et al., 2019; Hoffmann et al., 2026), which are too few for a verdict. Two of the five are photoemission values that their authors think 0.3 and 0.4 eV too small, and two more junctions were left out since laboratories disagree. Its mean error was 0.58 eV in a value, more than the measured values' mean size of 0.34 eV, and 0.43 eV in a change between two junctions, which beats predicting no change (0.73 eV) only through one of the five. Two barriers calculated as 1.1 eV were measured as 0.16 and 0.30 eV, and one calculated as −0.54 eV as 0.15 eV. HSE06, which hadn't been chosen beforehand, did better on the same five, with 0.37 eV in a value and 0.16 eV in a change. The barrier for electrons did worse than predicting no change, with a mean error of 1.2 eV on six junctions, whose values were derived from valence offsets and gaps, or from tunnelling fits that their authors call underestimates (Kim et al., 2017 and 2019; Cho et al., 2021). Alloys and the gaps are unchecked.", "properties": {"barrier for holes": {"bar": "missed, with too few cases, an error in a change of 0.43 eV, against a bar of 0.35 and 0.73 for predicting no change, and an error in a value of 0.58 eV, against a bar of 0.17", "least_change_taken_as_resolved": "0.75 eV"}}, "failed": {"barrier for electrons": "an error in a change of 0.83 eV, against a bar of 0.13 and 0.27 for predicting no change"}}, "warnings": "An alloy is one small ordered cell, the interfaces are undoped, and the atoms don't vibrate. Whether a layer could be grown, or would relax its strain, separate or take another structure, is untested. Each bulk layer keeps a centre of inversion, so a ferroelectric is calculated unpolarised. The superlattice's free planes can polarise. In five junctions with a titanate, barring their moves in the plane changed the r²SCAN line-up by up to 0.05 eV. Relaxed in the DFT code's r²SCAN, eleven alloys' lattice constants lay from 0.1% below to 0.8% above the interpolated ones, so an alloy's strains can be out by that much. Two B cations in equal amounts are in rock-salt order, whose gap may be far from a random alloy's. The layers share an AO plane at one interface and a BO₂ plane at the other, and the barriers are the mean of the two. Those planes leave no charge even where the cations' valences differ, so any electron gas is left out.", "definitions": "The barrier for electrons is the second layer's conduction edge less the first's, and that for holes is the first's valence edge less the second's. Of the four methods, the last is the result, and the only one that the check against measurements speaks of. The substrate only sets the lattice in the plane. Strain is positive under tension, against a lattice that in an alloy is interpolated linearly between calculated ones.", "barriers_from_the_first_layer_into_the_second_eV": {"r²SCAN": {"electrons": 1.222, "holes": -0.136}, "HSE06": {"electrons": 1.677, "holes": 0.009}, "dielectric-dependent hybrid": {"electrons": 1.685, "holes": 0.05}, "that hybrid with spin–orbit coupling": {"electrons": 1.711, "holes": 0.036}}, "calculated_alignment": "between straddling and staggered, as one barrier is under 0.1 eV", "layers": [{"material": "Ba₀.₅Pb₀.₅Zr₀.₂₅Sn₀.₇₅O₃", "is_an_ordered_model_of_an_alloy": true, "strains_along_the_cell_vectors_in_the_plane_percent": [0.0, 0.0], "principal_strains_in_the_plane_percent": [0.0, 0.0], "strain_along_the_growth_percent": 0.6, "mean_bonds_A": {"Zr–O": 2.09, "Sn–O": 2.068}, "mean_B_O_B_angles_degrees": {"in the plane": 170.6, "across the plane": 168.1}, "electronic_permittivity_r2scan": 4.85, "share_of_exact_exchange": 0.206, "orbitals_of_the_edges_r2scan": {"valence": {"O 2p": 0.734, "Sn 5p": 0.013, "Pb 6s": 0.235, "Pb 6p": 0.011}, "conduction": {"O 2s": 0.154, "O 2p": 0.239, "Zr 5s": 0.017, "Zr 4d": 0.015, "Sn 5s": 0.52, "Ba 6s": 0.017, "Pb 6s": 0.02, "Pb 6p": 0.01}}, "gap_eV": {"r²SCAN": 3.267, "HSE06": 3.999, "dielectric-dependent hybrid": 4.347, "that hybrid with spin–orbit coupling": 4.325}, "structure_before_relaxing_A": {"symbols": ["O", "O", "O", "O", "O", "O", "O", "O", "O", "O", "O", "O", "Zr", "Sn", "Sn", "Sn", "Ba", "Pb", "Ba", "Pb"], "cell": [[5.825, 0.0, 0.0], [0.0, 5.825, 0.0], [0.0, 0.0, 8.237]], "positions": [[1.310625, 1.601875, -0.205945], [4.223125, 1.310625, 0.205945], [1.601875, 4.514375, -0.205945], [4.514375, 4.223125, 0.205945], [0.291222, 0.0, 2.05925], [2.621278, 2.9125, 2.05925], [1.310625, 1.601875, 4.324445], [4.223125, 1.310625, 3.912555], [1.601875, 4.514375, 4.324445], [4.514375, 4.223125, 3.912555], [-0.291222, 0.0, 6.17775], [3.203722, 2.9125, 6.17775], [0.0, 0.0, 0.0], [2.9125, 2.9125, 0.0], [0.0, 0.0, 4.1185], [2.9125, 2.9125, 4.1185], [2.9125, 0.0, 2.05925], [0.0, 2.9125, 2.05925], [2.9125, 0.0, 6.17775], [0.0, 2.9125, 6.17775]]}, "structure_after_relaxing_A": {"symbols": ["O", "O", "O", "O", "O", "O", "O", "O", "O", "O", "O", "O", "Zr", "Sn", "Sn", "Sn", "Ba", "Pb", "Ba", "Pb"], "cell": [[5.825, 0.0, 0.0], [0.0, 5.825, 0.0], [-0.011729, 0.016645, 8.286815]], "positions": [[1.50424, 1.436766, 8.187322], [4.377124, 1.48873, 0.01548], [1.436147, 4.352915, 8.271336], [4.309031, 4.404879, 0.099493], [0.086808, 0.164681, 2.104403], [2.672658, 2.838707, 2.09219], [1.259028, 1.659904, 4.253785], [4.195318, 1.301971, 4.130432], [1.617953, 4.539675, 4.156383], [4.554242, 4.181741, 4.03303], [5.726463, -0.148036, 6.182413], [3.140612, 3.002938, 6.194625], [-0.0, -0.0, -0.0], [2.9125, 2.9125, -0.0], [-0.005865, 0.008323, 4.143408], [2.906635, 2.920823, 4.143408], [2.933159, -0.020814, 2.057952], [0.170659, 2.778572, 2.1327], [2.880112, 0.037459, 6.228864], [-0.182388, 3.063073, 6.154115]]}}, {"material": "LaScO₃", "is_an_ordered_model_of_an_alloy": false, "strains_along_the_cell_vectors_in_the_plane_percent": [1.6, 1.6], "principal_strains_in_the_plane_percent": [1.6, 1.6], "strain_along_the_growth_percent": -1.35, "mean_bonds_A": {"Sc–O": 2.12}, "mean_B_O_B_angles_degrees": {"in the plane": 149.7, "across the plane": 145.5}, "electronic_permittivity_r2scan": 4.63, "share_of_exact_exchange": 0.216, "orbitals_of_the_edges_r2scan": {"valence": {"O 2p": 0.976, "La 5p": 0.006, "La 5d": 0.01}, "conduction": {"O 2p": 0.02, "Sc 3d": 0.629, "La 5d": 0.094, "La 4f": 0.256}}, "gap_eV": {"r²SCAN": 4.353, "HSE06": 5.684, "dielectric-dependent hybrid": 6.081, "that hybrid with spin–orbit coupling": 6.072}, "structure_before_relaxing_A": {"symbols": ["O", "O", "O", "O", "O", "O", "O", "O", "O", "O", "O", "O", "Sc", "Sc", "Sc", "Sc", "La", "La", "La", "La"], "cell": [[5.825, 0.0, 0.0], [0.0, 5.825, 0.0], [0.0, 0.0, 8.02993]], "positions": [[1.310625, 1.601875, -0.200765], [4.223125, 1.310625, 0.200765], [1.601875, 4.514375, -0.200765], [4.514375, 4.223125, 0.200765], [0.291225, 0.0, 2.007483], [2.621275, 2.9125, 2.007483], [1.310625, 1.601875, 4.21573], [4.223125, 1.310625, 3.8142], [1.601875, 4.514375, 4.21573], [4.514375, 4.223125, 3.8142], [-0.291225, 0.0, 6.022448], [3.203725, 2.9125, 6.022448], [0.0, 0.0, 0.0], [2.9125, 2.9125, 0.0], [0.0, 0.0, 4.014965], [2.9125, 2.9125, 4.014965], [2.9125, 0.0, 2.007483], [0.0, 2.9125, 2.007483], [2.9125, 0.0, 6.022448], [0.0, 2.9125, 6.022448]]}, "structure_after_relaxing_A": {"symbols": ["O", "O", "O", "O", "O", "O", "O", "O", "O", "O", "O", "O", "Sc", "Sc", "Sc", "Sc", "La", "La", "La", "La"], "cell": [[5.825, 0.0, 0.0], [0.0, 5.825, 0.0], [0.0, 0.0, 7.997466]], "positions": [[1.200612, 1.722482, 7.579619], [4.113112, 1.190018, 0.417847], [1.711888, 4.634982, 7.579619], [4.624388, 4.102518, 0.417847], [0.587803, 0.198532, 1.999366], [2.324697, 3.111032, 1.999366], [1.200612, 1.722482, 4.41658], [4.113112, 1.190018, 3.580886], [1.711888, 4.634982, 4.41658], [4.624388, 4.102518, 3.580886], [5.237197, -0.198532, 5.998099], [3.500303, 2.713968, 5.998099], [0.0, -0.0, 0.0], [2.9125, 2.9125, 0.0], [0.0, -0.0, 3.998733], [2.9125, 2.9125, 3.998733], [2.960664, -0.244409, 1.999366], [-0.048164, 2.668091, 1.999366], [2.864336, 0.244409, 5.998099], [0.048164, 3.156909, 5.998099]]}}], "superlattice": {"thicknesses_A": {"Ba₀.₅Pb₀.₅Zr₀.₂₅Sn₀.₇₅O₃": 22.8, "LaScO₃": 26.0}, "atoms_held": [1, 3, 6, 8, 11, 14, 17, 20, 23, 26, 29, 31, 34, 36, 39, 42, 45, 48, 51, 53, 56, 59, 63, 66, 70, 73, 76, 79, 82, 85, 89, 92, 95, 98, 102, 105, 108, 111, 115, 118], "structure_before_relaxing_A": {"symbols": ["O", "O", "O", "O", "O", "O", "O", "O", "O", "O", "O", "O", "O", "O", "O", "O", "O", "O", "O", "O", "O", "O", "O", "O", "O", "O", "O", "O", "O", "O", "O", "O", "O", "Zr", "Zr", "Zr", "Sn", "Sn", "Sn", "Sn", "Sn", "Sn", "Sn", "Sn", "Ba", "Ba", "Ba", "Pb", "Pb", "Pb", "Ba", "Ba", "Pb", "Pb", "Pb", "O", "O", "O", "O", "O", "O", "O", "O", "O", "O", "O", "O", "O", "O", "O", "O", "O", "O", "O", "O", "O", "O", "O", "O", "O", "O", "O", "O", "O", "O", "O", "O", "O", "O", "O", "O", "O", "O", "O", "Sc", "Sc", "Sc", "Sc", "Sc", "Sc", "Sc", "Sc", "Sc", "Sc", "Sc", "Sc", "Sc", "La", "La", "La", "La", "La", "La", "La", "La", "La", "La", "La", "La", "La"], "cell": [[5.825, 0.0, 0.0], [0.0, 5.825, 0.0], [-0.032255, 0.045774, 48.780506]], "positions": [[1.483714, 1.465895, 48.681013], [1.50424, 1.436766, 8.187322], [1.492511, 1.453411, 16.474137], [4.365395, 1.505375, 8.302295], [4.353666, 1.52202, 16.58911], [1.415621, 4.382044, 48.765027], [1.436147, 4.352915, 8.271336], [1.424418, 4.36956, 16.558151], [4.297302, 4.421524, 8.386308], [4.285573, 4.438169, 16.673123], [0.086808, 0.164681, 2.104403], [0.075079, 0.181326, 10.391218], [0.06335, 0.197971, 18.678033], [2.672658, 2.838707, 2.09219], [2.660929, 2.855352, 10.379005], [2.6492, 2.871997, 18.66582], [1.259028, 1.659904, 4.253785], [1.247299, 1.676549, 12.5406], [1.23557, 1.693194, 20.827415], [4.195318, 1.301971, 4.130432], [4.183589, 1.318616, 12.417247], [4.17186, 1.335261, 20.704062], [1.617953, 4.539675, 4.156383], [1.606224, 4.55632, 12.443198], [1.594495, 4.572965, 20.730013], [4.554242, 4.181741, 4.03303], [4.542513, 4.198386, 12.319845], [4.530784, 4.215031, 20.60666], [5.726463, 5.676964, 6.182413], [5.714734, 5.693609, 14.469228], [3.140612, 3.002938, 6.194625], [3.128883, 3.019583, 14.48144], [3.117154, 3.036228, 22.768255], [0.0, -0.0, -0.0], [5.813271, 0.016645, 8.286815], [5.801542, 0.03329, 16.57363], [2.900771, 2.929145, 8.286815], [2.889042, 2.94579, 16.57363], [5.819135, 0.008323, 4.143408], [5.807406, 0.024968, 12.430223], [5.795677, 0.041613, 20.717038], [2.906635, 2.920823, 4.143408], [2.894906, 2.937468, 12.430223], [2.883177, 2.954113, 20.717038], [2.933159, 5.804186, 2.057952], [2.92143, 5.820831, 10.344767], [2.909701, 5.837476, 18.631582], [0.170659, 2.778572, 2.1327], [0.15893, 2.795217, 10.419515], [0.147201, 2.811862, 18.70633], [2.880112, 0.037459, 6.228864], [2.868383, 0.054104, 14.515679], [5.642612, 3.063073, 6.154115], [5.630883, 3.079718, 14.44093], [5.619154, 3.096363, 22.727745], [1.168357, 1.768256, 24.370261], [1.168357, 1.768256, 32.367727], [1.168357, 1.768256, 40.365193], [4.080857, 1.235792, 25.205955], [4.080857, 1.235792, 33.203421], [4.080857, 1.235792, 41.200887], [4.113112, 1.190018, 0.417847], [1.679633, 4.680756, 24.370261], [1.679633, 4.680756, 32.367727], [1.679633, 4.680756, 40.365193], [4.592133, 4.148292, 25.205955], [4.592133, 4.148292, 33.203421], [4.592133, 4.148292, 41.200887], [4.624388, 4.102518, 0.417847], [0.555548, 0.244306, 26.787474], [0.555548, 0.244306, 34.78494], [0.555548, 0.244306, 42.782406], [2.292442, 3.156806, 26.787474], [2.292442, 3.156806, 34.78494], [2.292442, 3.156806, 42.782406], [1.168357, 1.768256, 29.204688], [1.168357, 1.768256, 37.202154], [1.168357, 1.768256, 45.19962], [4.080857, 1.235792, 28.368994], [4.080857, 1.235792, 36.36646], [4.080857, 1.235792, 44.363926], [1.679633, 4.680756, 29.204688], [1.679633, 4.680756, 37.202154], [1.679633, 4.680756, 45.19962], [4.592133, 4.148292, 28.368994], [4.592133, 4.148292, 36.36646], [4.592133, 4.148292, 44.363926], [5.204942, 5.672242, 22.788741], [5.204942, 5.672242, 30.786207], [5.204942, 5.672242, 38.783673], [5.204942, 5.672242, 46.781139], [3.468048, 2.759742, 30.786207], [3.468048, 2.759742, 38.783673], [3.468048, 2.759742, 46.781139], [5.792745, 0.045774, 24.788108], [5.792745, 0.045774, 32.785574], [5.792745, 0.045774, 40.78304], [2.880245, 2.958274, 24.788108], [2.880245, 2.958274, 32.785574], [2.880245, 2.958274, 40.78304], [2.9125, 2.9125, 0.0], [5.792745, 0.045774, 28.786841], [5.792745, 0.045774, 36.784307], [5.792745, 0.045774, 44.781773], [2.880245, 2.958274, 28.786841], [2.880245, 2.958274, 36.784307], [2.880245, 2.958274, 44.781773], [2.928409, 5.626365, 26.787474], [2.928409, 5.626365, 34.78494], [2.928409, 5.626365, 42.782406], [5.744581, 2.713865, 26.787474], [5.744581, 2.713865, 34.78494], [5.744581, 2.713865, 42.782406], [2.832081, 0.290183, 22.788741], [2.832081, 0.290183, 30.786207], [2.832081, 0.290183, 38.783673], [2.832081, 0.290183, 46.781139], [0.015909, 3.202683, 30.786207], [0.015909, 3.202683, 38.783673], [0.015909, 3.202683, 46.781139]]}, "structure_after_relaxing_A": {"symbols": ["O", "O", "O", "O", "O", "O", "O", "O", "O", "O", "O", "O", "O", "O", "O", "O", "O", "O", "O", "O", "O", "O", "O", "O", "O", "O", "O", "O", "O", "O", "O", "O", "O", "Zr", "Zr", "Zr", "Sn", "Sn", "Sn", "Sn", "Sn", "Sn", "Sn", "Sn", "Ba", "Ba", "Ba", "Pb", "Pb", "Pb", "Ba", "Ba", "Pb", "Pb", "Pb", "O", "O", "O", "O", "O", "O", "O", "O", "O", "O", "O", "O", "O", "O", "O", "O", "O", "O", "O", "O", "O", "O", "O", "O", "O", "O", "O", "O", "O", "O", "O", "O", "O", "O", "O", "O", "O", "O", "O", "Sc", "Sc", "Sc", "Sc", "Sc", "Sc", "Sc", "Sc", "Sc", "Sc", "Sc", "Sc", "Sc", "La", "La", "La", "La", "La", "La", "La", "La", "La", "La", "La", "La", "La"], "cell": [[5.825, 0.0, 0.0], [0.0, 5.825, 0.0], [-0.032255, 0.045774, 48.780506]], "positions": [[1.243893, 1.66631, 48.353149], [1.50424, 1.436766, 8.187322], [1.483381, 1.44991, 16.43732], [4.365395, 1.505375, 8.302295], [4.31288, 1.482929, 16.656364], [1.624288, 4.634562, 48.387974], [1.436147, 4.352915, 8.271336], [1.424483, 4.372727, 16.476053], [4.297302, 4.421524, 8.386308], [4.339018, 4.36498, 16.737932], [0.137203, -0.049153, 2.10366], [0.075079, 0.181326, 10.391218], [0.190929, -0.074578, 18.675952], [2.940389, 2.910966, 2.112606], [2.660929, 2.855352, 10.379005], [2.569666, 2.967346, 18.680706], [1.454775, 1.448557, 4.317919], [1.247299, 1.676549, 12.5406], [1.383576, 1.567105, 21.045926], [4.324534, 1.409318, 4.111685], [4.183589, 1.318616, 12.417247], [4.214418, 1.356421, 20.5042], [1.502734, 4.419967, 4.263249], [1.606224, 4.55632, 12.443198], [1.659169, 4.619907, 21.024372], [4.45666, 4.281395, 4.014653], [4.542513, 4.198386, 12.319845], [4.511361, 4.269956, 20.394841], [5.688004, 5.662905, 6.198026], [5.714734, 5.693609, 14.469228], [3.168258, 3.004507, 6.200127], [3.128883, 3.019583, 14.48144], [3.274962, 2.819178, 22.715953], [-0.03622, 0.053602, 0.025166], [5.813271, 0.016645, 8.286815], [5.819605, 0.073387, 16.576965], [2.900771, 2.929145, 8.286815], [2.858304, 2.944878, 16.588408], [5.83682, 0.028297, 4.158663], [5.807406, 0.024968, 12.430223], [5.797473, 0.05859, 20.734336], [2.846328, 2.906536, 4.155826], [2.894906, 2.937468, 12.430223], [2.929749, 2.976482, 20.715806], [2.888003, 5.822301, 2.135747], [2.92143, 5.820831, 10.344767], [2.893495, 5.86269, 18.653558], [-0.343567, 3.038502, 2.157036], [0.15893, 2.795217, 10.419515], [-0.060306, 3.160666, 18.599779], [2.891163, 0.029846, 6.229223], [2.868383, 0.054104, 14.515679], [5.638186, 3.08364, 6.16495], [5.630883, 3.079718, 14.44093], [5.86407, 2.985802, 22.810558], [1.216718, 1.741009, 24.440436], [1.168357, 1.768256, 32.367727], [1.169454, 1.769798, 40.362702], [4.093603, 1.231344, 25.1001], [4.080857, 1.235792, 33.203421], [4.084044, 1.242481, 41.202752], [4.105631, 1.174606, 0.104216], [1.80367, 4.773396, 24.444233], [1.679633, 4.680756, 32.367727], [1.678083, 4.682921, 40.363777], [4.608767, 4.162989, 25.190775], [4.592133, 4.148292, 33.203421], [4.58925, 4.155166, 41.202027], [4.657476, 4.089216, 0.185911], [0.54293, 0.233224, 26.770926], [0.555548, 0.244306, 34.78494], [0.555992, 0.251708, 42.772246], [2.313771, 3.155502, 26.769974], [2.292442, 3.156806, 34.78494], [2.288256, 3.161232, 42.771964], [1.177765, 1.766447, 29.187274], [1.168357, 1.768256, 37.202154], [1.154166, 1.775896, 45.18867], [4.093938, 1.240275, 28.34119], [4.080857, 1.235792, 36.36646], [4.068669, 1.226874, 44.384816], [1.688623, 4.680044, 29.194406], [1.679633, 4.680756, 37.202154], [1.682092, 4.694025, 45.171245], [4.609768, 4.139259, 28.359496], [4.592133, 4.148292, 36.36646], [4.598192, 4.145628, 44.369023], [5.330526, 5.850552, 22.714724], [5.207679, 5.672905, 30.779212], [5.204942, 5.672242, 38.783673], [5.262612, 5.679735, 46.765549], [3.471638, 2.756167, 30.779984], [3.468048, 2.759742, 38.783673], [3.414265, 2.815267, 46.755171], [5.839606, 0.000688, 24.7677], [5.792745, 0.045774, 32.785574], [5.7928, 0.049769, 40.775465], [2.888113, 2.97445, 24.7731], [2.880245, 2.958274, 32.785574], [2.879196, 2.961278, 40.778279], [2.922414, 2.94419, -0.004694], [5.795663, 0.040309, 28.773516], [5.792745, 0.045774, 36.784307], [5.808591, 0.04307, 44.755481], [2.895534, 2.96206, 28.772873], [2.880245, 2.958274, 36.784307], [2.862196, 2.967503, 44.773076], [2.935976, 5.636304, 26.746198], [2.928409, 5.626365, 34.78494], [2.931276, 5.628871, 42.778179], [5.763598, 2.699516, 26.761077], [5.744581, 2.713865, 34.78494], [5.742801, 2.719088, 42.778438], [2.883616, 0.272479, 22.813924], [2.831546, 0.289819, 30.77598], [2.832081, 0.290183, 38.783673], [2.847173, 0.300239, 46.765266], [0.022125, 3.200386, 30.770966], [0.015909, 3.202683, 38.783673], [-0.020672, 3.189926, 46.78638]]}}, "run_times": ["r²SCAN relaxation of a strained layer in the DFT code, 4 runs (20 atoms): 57 to 162 s each on 16 vCPUs (Intel Xeon).", "r²SCAN bands and permittivity of a strained layer in the DFT code, 2 runs (20 atoms): 160 to 193 s each on 16 vCPUs (Intel Xeon).", "r²SCAN, HSE06, dielectric-dependent hybrid and spin–orbit levels of a strained layer in the DFT code, 2 runs (20 atoms): 225 to 326 s each on 16 vCPUs (Intel Xeon).", "r²SCAN relaxation of the superlattice (120 atoms): 536 s on 16 vCPUs (Intel Xeon)."]}